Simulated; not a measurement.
{"guest": "C", "face": "NbSi₂(10-12)", "about": "C in place of Si, from the face inwards. That bears on whether it gathers at the face of a growing film of NbSi2, or is buried in it. The face was cut from the crystal with a = 4.81, c = 6.61 Å, with Si outermost.", "method": "Plane-wave PAW DFT in VASP 6.6.1, with its usual datasets at 450 eV. rev-vdW-DF2 made the structures, from the proposals of the learned potential PET-MAD. RPBE, BEEF-vdW and r²SCAN+rVV10 are single points on those, with all lengths scaled to each one's own lattice. The face is an ideal one, in a small cell with no other defect, and energies are electronic unless they say otherwise. The slab is Nb24Si52, 10.2 Å thick with its lowest 24 atoms held, in a cell of 1.02 nm² by 23.9 Å. Its k-mesh is 2×2 shifted for structures and 4×3 shifted for energies, which are extrapolated from a Gaussian smearing of 0.2 eV, and have a dipole correction. The slab's runs have no spin, and each state was tested for a magnet from one start in rev-vdW-DF2. As the clean slab relaxed, an atom moved by 0.39 Å from the ideal cut. Against rev-vdW-DF2's, lengths are +0.5% in RPBE, +0.0% in BEEF-vdW, -0.4% in r²SCAN+rVV10. The guest is counted from CH4 less 2 H2, in the gas, and the atom that it replaces from solid Si, which needn't be in equilibrium with this compound.", "search": "One Si atom was replaced in each of 4 of its planes. At each site, PET-MAD relaxed 32 starts up to 1.5 Å off the site, and DFT the lowest one or two that stayed within 2.4 Å of it and left the other atoms on theirs. Any structure in which whole planes of the film had slid was set aside, even if lower, since these values are for the unfaulted film. The guest may be lower between the atoms, on top of the face, or where a neighbour has filled the site, none of which is sought here, and nor is any barrier.", "known_errors": ["Our check against measurements, mostly quoted ones, had only lone atoms in pure metals, with no halogen and only two on a lattice site. It added the interstitials' zero-point energies. For the deepest H's energy against the enthalpy of solution in the bulk, in 14 cases (H), rev-vdW-DF2 was off by a mean 0.11 eV (24% of their mean size), and by 21% in the changes between them, which met our mark. The first figure is 42% in RPBE, 52% in BEEF-vdW and 23% in r²SCAN+rVV10. For the face's state against the deepest, beside the enthalpy of segregation, in 15 cases (C, S, Si and H), rev-vdW-DF2 was off by a mean 0.29 eV (23% of their mean size), and by 56% in the changes between them, which missed our mark. The first figure is 25% in RPBE, 25% in BEEF-vdW and 30% in r²SCAN+rVV10. Those on a lattice site were off by 0.70 eV (50%) and 0.75 eV (79%), against measurements that we had marked beforehand as weak.", "In random samples, the differences between a case's states and tops moved by a mean 0.01 eV (1% of their mean size) and at most 0.10 eV, in 174 cases, with two more k-points each way in rev-vdW-DF2. Lone atoms' formation energies then moved by a mean 0.01 eV (1% of their mean size) and at most 0.14 eV, in 171 cases. The Bader charges' grid wasn't tested.", "Our DFT code, a second code with its own datasets, differed on the energies between states and tops by a mean 0.02 eV (1% of their mean size) and at most 0.14 eV, in 122 cases, and in r²SCAN+rVV10 by a mean 0.02 eV (1% of their mean size) and at most 0.15 eV, in 122 cases. It didn't repeat the formation energies.", "On lattice sites, a larger slab moved those differences in rev-vdW-DF2 by a mean 0.11 eV (13% of their mean size) and at most 0.53 eV, in 18 cases, and the formation energies by a mean 0.09 eV (5% of their mean size) and at most 0.59 eV, in 20 cases.", "Between the atoms, a larger slab moved those differences in rev-vdW-DF2 by a mean 0.08 eV (4% of their mean size) and at most 0.37 eV, in 9 cases, and the formation energies by a mean 0.05 eV (4% of their mean size) and at most 0.20 eV, in 9 cases.", "With three times the starts, on the same potential, 1 of 119 states and 1 of 15 tops were new or over 0.05 eV lower."], "sites": [{"site_under_the_outermost_atoms_Å": 0.0, "the_guest_lies": "beside or over the vacancy, rather than in it", "formation_energy_eV": {"rev-vdW-DF2": 3.03, "RPBE": 3.29, "BEEF-vdW": 3.03, "r²SCAN+rVV10": 3.19, "range": "0.26 eV, 8% of their mean size", "signs": "agree"}, "energy_over_that_at_4.1_Å_eV": {"rev-vdW-DF2": -1.14, "RPBE": -1.34, "BEEF-vdW": -1.34, "r²SCAN+rVV10": -1.36, "range": "0.22 eV, 17% of their mean size", "signs": "agree"}, "in_rev-vdW-DF2": {"move_off_the_site_Å": 1.94, "height_over_the_clean_face's_outermost_atoms_Å": -0.47, "nearest_neighbours_Å": {"Si": [1.85, 1.89], "Nb": [2.27, 2.36]}, "bader_charge_e": -2.03, "largest_move_of_a_film_atom_Å": 0.39, "it_and_its_neighbours_Å": "C 0.00 0.00 -0.47; Si 0.19 0.31 -2.28; Si 0.27 -1.86 -0.25; Nb -0.94 2.05 -0.75; Nb -2.14 -0.73 -1.16"}}, {"site_under_the_outermost_atoms_Å": 0.4, "the_guest_lies": "beside or over the vacancy, rather than in it", "formation_energy_eV": {"rev-vdW-DF2": 2.91, "RPBE": 3.19, "BEEF-vdW": 2.96, "r²SCAN+rVV10": 3.08, "range": "0.28 eV, 9% of their mean size", "signs": "agree"}, "energy_over_that_at_4.1_Å_eV": {"rev-vdW-DF2": -1.26, "RPBE": -1.44, "BEEF-vdW": -1.41, "r²SCAN+rVV10": -1.47, "range": "0.21 eV, 15% of their mean size", "signs": "agree"}, "in_rev-vdW-DF2": {"move_off_the_site_Å": 0.98, "height_over_the_clean_face's_outermost_atoms_Å": -1.26, "nearest_neighbours_Å": {"Si": [2.04, 2.11, 2.23], "Nb": [2.14, 2.25]}, "bader_charge_e": -1.75, "largest_move_of_a_film_atom_Å": 0.13, "it_and_its_neighbours_Å": "C 0.00 0.00 -1.26; Si 1.58 -0.87 -2.21; Si 0.44 1.98 -1.83; Nb -0.87 -1.93 -1.56; Si -0.78 0.27 -3.34; Nb -1.98 1.05 -1.20"}}, {"site_under_the_outermost_atoms_Å": 1.9, "the_guest_lies": "beside or over the vacancy, rather than in it", "formation_energy_eV": {"rev-vdW-DF2": 3.14, "RPBE": 3.52, "BEEF-vdW": 3.3, "r²SCAN+rVV10": 3.37, "range": "0.38 eV, 11% of their mean size", "signs": "agree"}, "energy_over_that_at_4.1_Å_eV": {"rev-vdW-DF2": -1.03, "RPBE": -1.11, "BEEF-vdW": -1.07, "r²SCAN+rVV10": -1.19, "range": "0.16 eV, 15% of their mean size", "signs": "agree"}, "in_rev-vdW-DF2": {"move_off_the_site_Å": 1.2, "height_over_the_clean_face's_outermost_atoms_Å": -0.72, "nearest_neighbours_Å": {"Si": [1.93, 1.93], "Nb": [2.19, 2.3]}, "bader_charge_e": -1.84, "largest_move_of_a_film_atom_Å": 0.14, "it_and_its_neighbours_Å": "C 0.00 0.00 -0.72; Si 0.25 -1.89 -0.38; Si 1.37 1.17 -0.01; Nb -1.00 1.95 -0.76; Nb -2.12 -0.80 -1.15"}}, {"site_under_the_outermost_atoms_Å": 4.1, "the_guest_lies": "in the site", "formation_energy_eV": {"rev-vdW-DF2": 4.17, "RPBE": 4.63, "BEEF-vdW": 4.37, "r²SCAN+rVV10": 4.56, "range": "0.46 eV, 10% of their mean size", "signs": "agree"}, "in_rev-vdW-DF2": {"move_off_the_site_Å": 0.23, "height_over_the_clean_face's_outermost_atoms_Å": -4.12, "nearest_neighbours_Å": {"Nb": [2.27, 2.37, 2.54, 2.75], "Si": [2.53, 2.72, 2.74]}, "bader_charge_e": -1.11, "largest_move_of_a_film_atom_Å": 0.33, "it_and_its_neighbours_Å": "C 0.00 0.00 -4.12; Nb 0.09 0.32 -1.88; Nb -1.05 -0.67 -6.15; Si 1.29 -1.71 -5.46; Nb -2.23 -0.95 -3.36; Si 0.16 2.59 -3.29; Si 0.03 -2.17 -2.46; Nb 2.44 -0.97 -3.30"}}], "run_times": ["rev-vdW-DF2 single points on a crystal at several volumes in VASP, 2 runs (2 to 9 atoms): 395 to 774 s each on 16 vCPUs (AMD EPYC).", "RPBE single points on a crystal at several volumes in VASP, 2 runs (2 to 9 atoms): 23 to 153 s each on 16 vCPUs (AMD EPYC).", "BEEF-vdW single points on a crystal at several volumes in VASP, 2 runs (2 to 9 atoms): 395 to 795 s each on 16 vCPUs (AMD EPYC).", "r²SCAN+rVV10 single points on a crystal at several volumes in VASP, 2 runs (2 to 9 atoms): 367 to 637 s each on 16 vCPUs (AMD EPYC).", "a search with the learned potential PET-MAD, 5 runs (76 atoms): 59 to 165 s each on 16 vCPUs (AMD EPYC, Intel Xeon).", "rev-vdW-DF2 relaxation of a slab in VASP, with the learned potential PET-MAD choosing the steps, 9 runs (76 atoms): 523 to 1,322 s each on 16 vCPUs (AMD EPYC, Intel Xeon).", "rev-vdW-DF2 single point on a slab in VASP, with Bader's charges by critic2, 7 runs (76 atoms): 550 to 1,153 s each on 16 vCPUs (AMD EPYC, Intel Xeon).", "RPBE, BEEF-vdW and r²SCAN+rVV10 single points on a slab in VASP, 5 runs (76 atoms): 3,124 to 5,394 s each on 16 vCPUs (AMD EPYC, Intel Xeon).", "rev-vdW-DF2 test for spin in VASP, 5 runs (76 atoms): 903 to 1,264 s each on 16 vCPUs (AMD EPYC, Intel Xeon).", "rev-vdW-DF2 relaxation of a molecule, and its single points in four functionals, in VASP, 2 runs (2 to 5 atoms): 132 to 153 s each on 16 vCPUs (AMD EPYC)."]}